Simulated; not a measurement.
{"series": "A free film of polar orthorhombic (Pca2₁) Hf0.5Zr0.5O2 with (001) faces, 6 layers of cations thick, at its crystal's own lattice, with both faces ended alike", "what_changes": "the ending", "about": "These values are gathered from the members' own records, and the series may have further members that aren't given here. A pair of members is compared in the methods that have both. The methods disagree on it if two put it in opposite orders, each by more than any stated margin, and it's otherwise too close to tell if one is within that margin. Signs are counted likewise. A percentage is null where the mean size is within the margin. Agreement between methods doesn't show that they're right.", "quantities": [{"quantity": "the film's gap, in eV", "methods_and_checks": [{"for": ["bare"], "about": "Single points, in VASP unless another code is named, on r²SCAN+rVV10 structures that the learned potential PET-MAD searched, at 0 K with static nuclei. One-shot HSE06 is HSE06's energy and levels on r²SCAN+rVV10's orbitals, without self-consistency. The crystals' ionisation energies in HSE06, one-shot or self-consistent, against 9 from photoemission on oxides and GaN: 7% off on average (our mark is 10%), and 3 are too large in size; the changes between them are 71% off (mark 50%), and 24 of 27 go the right way. This missed our marks. A search with twice the effort, from another seed, found a lower form, by over 0.02 J/m², in 0 of 40 bare films that keep their phase. The largest gain was 0.00 J/m², or 0% of their mean surface energy. The records give the forms so found, but a film with no such start may have missed as much. One-shot gaps are wider than self-consistent ones by 10% in TiO2, 32% in CeO2, and within 5% of them in our other compounds that had both."}, {"for": ["1 × (H2O taken up) on each face", "2 × (H2O taken up) on each face", "3 × (H2O taken up) on each face", "4 × (H2O taken up) on each face", "1 × (HF taken up) on each face", "2 × (HF taken up) on each face", "1 × (HCl taken up) on each face", "2 × (HCl taken up) on each face", "1 × (NH3 taken up) on each face", "2 × (NH3 taken up) on each face", "1 × (O replaced by NH) on each face", "2 × (O replaced by NH) on each face"], "about": "Single points, in VASP unless another code is named, on r²SCAN+rVV10 structures that the learned potential PET-MAD searched, at 0 K with static nuclei. One-shot HSE06 is HSE06's energy and levels on r²SCAN+rVV10's orbitals, without self-consistency. The crystals' ionisation energies in HSE06, one-shot or self-consistent, against 9 from photoemission on oxides and GaN: 7% off on average (our mark is 10%), and 3 are too large in size; the changes between them are 71% off (mark 50%), and 24 of 27 go the right way. This missed our marks. A search with twice the effort, from another seed, found a lower form, by over 0.02 J/m², in 3 of 34 films with an ending or moved ions that keep their phase. The largest gain was 0.09 J/m², or 8% of their mean surface energy. The records give the forms so found, but a film with no such start may have missed as much. With hydrogen on the faces, the levels depend on which of several nearly tied arrangements is lowest. In 33 of our first 94 watered films with several forms, those within 0.1 eV of each other differed by over 0.5 eV in the vacuum's step, and by up to 1.9 eV, or 30% of an ionisation energy. One-shot gaps are wider than self-consistent ones by 10% in TiO2, 32% in CeO2, and within 5% of them in our other compounds that had both."}, {"for": ["1 × (O replaced by 2 F) on each face", "2 × (O replaced by 2 F) on each face", "1 × (O replaced by 2 Cl) on each face", "1 × (3 O replaced by 2 N) on each face", "1 × (O added as a peroxide) on each face", "2 × (O added as a peroxide) on each face"], "about": "Single points, in VASP unless another code is named, on r²SCAN+rVV10 structures that the learned potential PET-MAD searched, at 0 K with static nuclei. One-shot HSE06 is HSE06's energy and levels on r²SCAN+rVV10's orbitals, without self-consistency. The crystals' ionisation energies in HSE06, one-shot or self-consistent, against 9 from photoemission on oxides and GaN: 7% off on average (our mark is 10%), and 3 are too large in size; the changes between them are 71% off (mark 50%), and 24 of 27 go the right way. This missed our marks. A search with twice the effort, from another seed, found a lower form, by over 0.02 J/m², in 3 of 34 films with an ending or moved ions that keep their phase. The largest gain was 0.09 J/m², or 8% of their mean surface energy. The records give the forms so found, but a film with no such start may have missed as much. One-shot gaps are wider than self-consistent ones by 10% in TiO2, 32% in CeO2, and within 5% of them in our other compounds that had both."}], "members": [{"member": "bare", "note": "It has left its phase, as it was cut, and its middle fits the monoclinic (P2₁/c) crystal.", "r²SCAN+rVV10": 4.11, "one-shot HSE06": 5.33, "HSE06": 5.21}, {"member": "1 × (H2O taken up) on each face", "note": "It has left its phase, as it was cut.", "r²SCAN+rVV10": 4.44, "one-shot HSE06": 5.67, "HSE06": 5.56}, {"member": "2 × (H2O taken up) on each face", "note": "It has left its phase, as it was cut, and its middle fits the monoclinic (P2₁/c) crystal.", "r²SCAN+rVV10": 4.44, "one-shot HSE06": 5.2, "HSE06": 5.09}, {"member": "3 × (H2O taken up) on each face", "note": "It has left its phase, as it was cut, and its middle fits the monoclinic (P2₁/c) crystal. Some of its molecules are on no cation, and its levels depend on how those are turned, so they aren't compared."}, {"member": "4 × (H2O taken up) on each face", "note": "It has left its phase, as it was cut, and its middle fits the monoclinic (P2₁/c) crystal. Some of its molecules are on no cation, and its levels depend on how those are turned, so they aren't compared."}, {"member": "1 × (HF taken up) on each face", "note": "It has left its phase, as it was cut, and its middle fits the monoclinic (P2₁/c) crystal.", "r²SCAN+rVV10": 4.51, "one-shot HSE06": 5.72, "HSE06": 5.62}, {"member": "2 × (HF taken up) on each face", "note": "It has left its phase, as it was cut, and its middle fits the monoclinic (P2₁/c) crystal.", "r²SCAN+rVV10": 4.51, "one-shot HSE06": 5.72, "HSE06": 5.62}, {"member": "1 × (HCl taken up) on each face", "note": "It has left its phase, as it was cut, and its middle fits the monoclinic (P2₁/c) crystal.", "r²SCAN+rVV10": 3.95, "one-shot HSE06": 5.09, "HSE06": 4.97}, {"member": "2 × (HCl taken up) on each face", "note": "It has left its phase, as it was cut, and its middle fits the polar orthorhombic (Pca2₁) crystal.", "r²SCAN+rVV10": 3.93, "one-shot HSE06": 5.04, "HSE06": 4.87}, {"member": "1 × (NH3 taken up) on each face", "note": "It has left its phase, as it was cut, and its middle fits the monoclinic (P2₁/c) crystal.", "r²SCAN+rVV10": 4.16, "one-shot HSE06": 5.36, "HSE06": 5.11}, {"member": "2 × (NH3 taken up) on each face", "note": "It has left its phase, as it was cut, and its middle fits the monoclinic (P2₁/c) crystal. The first empty level of the film lies so near the vacuum's that it may be a state of the vacuum.", "r²SCAN+rVV10": 3.89, "one-shot HSE06": 4.53, "HSE06": 4.43}, {"member": "1 × (O replaced by 2 F) on each face", "note": "It has left its phase, as it was cut, and its middle fits the monoclinic (P2₁/c) crystal.", "r²SCAN+rVV10": 4.28, "one-shot HSE06": 5.49, "HSE06": 5.38}, {"member": "2 × (O replaced by 2 F) on each face", "note": "It has left its phase, as it was cut, and its middle fits the monoclinic (P2₁/c) crystal.", "r²SCAN+rVV10": 4.44, "one-shot HSE06": 5.64, "HSE06": 5.55}, {"member": "1 × (O replaced by 2 Cl) on each face", "note": "It has left its phase, as it was cut, and its middle fits the monoclinic (P2₁/c) crystal.", "r²SCAN+rVV10": 3.74, "one-shot HSE06": 4.86, "HSE06": 4.71}, {"member": "1 × (O replaced by NH) on each face", "note": "It has left its phase, as it was cut, and its middle fits the monoclinic (P2₁/c) crystal.", "r²SCAN+rVV10": 3.24, "one-shot HSE06": 4.21, "HSE06": 4.12}, {"member": "2 × (O replaced by NH) on each face", "note": "It has left its phase, as it was cut, and its middle fits the monoclinic (P2₁/c) crystal.", "r²SCAN+rVV10": 3.66, "one-shot HSE06": 4.52, "HSE06": 4.39}, {"member": "1 × (3 O replaced by 2 N) on each face", "note": "It has left its phase, as it was cut.", "r²SCAN+rVV10": 2.86, "one-shot HSE06": 3.78, "HSE06": 3.69}, {"member": "1 × (O added as a peroxide) on each face", "note": "It has left its phase, as it was cut, and its middle fits the monoclinic (P2₁/c) crystal.", "r²SCAN+rVV10": 3.88, "one-shot HSE06": 5.24, "HSE06": 5.13}, {"member": "2 × (O added as a peroxide) on each face", "note": "It has left its phase, as it was cut.", "r²SCAN+rVV10": 3.29, "one-shot HSE06": 4.71, "HSE06": 4.57}], "agreement": {"margin": 0.05, "all methods": {"on_each_member's_sign": {"agree": 17, "disagree": 0}, "on_each_pair's_order": {"agree": 114, "disagree": 7, "too_close_to_tell": 15}}, "one-shot HSE06 against r²SCAN+rVV10": {"on_each_member's_sign": {"agree": 17, "disagree": 0}, "on_each_pair's_order": {"agree": 115, "disagree": 7, "too_close_to_tell": 14}, "mean_difference": 1.1, "mean_absolute_difference_as_percent_of_the_mean_size": 27.9, "mean_absolute_difference_in_changes_between_members_as_percent_of_their_mean_size": 41.6}, "HSE06 against r²SCAN+rVV10": {"on_each_member's_sign": {"agree": 17, "disagree": 0}, "on_each_pair's_order": {"agree": 116, "disagree": 6, "too_close_to_tell": 14}, "mean_difference": 0.982, "mean_absolute_difference_as_percent_of_the_mean_size": 24.8, "mean_absolute_difference_in_changes_between_members_as_percent_of_their_mean_size": 41.8}}}, {"quantity": "the vacuum's level beside the polarisation's negative face, over that beside its positive one, in eV", "methods_and_checks": [{"for": ["bare"], "about": "Single points, in VASP unless another code is named, on r²SCAN+rVV10 structures that the learned potential PET-MAD searched, at 0 K with static nuclei. One-shot HSE06 is HSE06's energy and levels on r²SCAN+rVV10's orbitals, without self-consistency. It hasn't been checked against measurements. A search with twice the effort, from another seed, found a lower form, by over 0.02 J/m², in 0 of 40 bare films that keep their phase. The largest gain was 0.00 J/m², or 0% of their mean surface energy. The records give the forms so found, but a film with no such start may have missed as much."}, {"for": ["1 × (H2O taken up) on each face", "2 × (H2O taken up) on each face", "1 × (HF taken up) on each face", "2 × (HF taken up) on each face", "1 × (HCl taken up) on each face", "2 × (HCl taken up) on each face", "1 × (NH3 taken up) on each face", "2 × (NH3 taken up) on each face", "1 × (O replaced by NH) on each face", "2 × (O replaced by NH) on each face"], "about": "Single points, in VASP unless another code is named, on r²SCAN+rVV10 structures that the learned potential PET-MAD searched, at 0 K with static nuclei. One-shot HSE06 is HSE06's energy and levels on r²SCAN+rVV10's orbitals, without self-consistency. It hasn't been checked against measurements. A search with twice the effort, from another seed, found a lower form, by over 0.02 J/m², in 3 of 34 films with an ending or moved ions that keep their phase. The largest gain was 0.09 J/m², or 8% of their mean surface energy. The records give the forms so found, but a film with no such start may have missed as much. With hydrogen on the faces, the levels depend on which of several nearly tied arrangements is lowest. In 33 of our first 94 watered films with several forms, those within 0.1 eV of each other differed by over 0.5 eV in the vacuum's step, and by up to 1.9 eV, or 30% of an ionisation energy."}, {"for": ["1 × (O replaced by 2 F) on each face", "2 × (O replaced by 2 F) on each face", "1 × (O replaced by 2 Cl) on each face", "1 × (3 O replaced by 2 N) on each face", "1 × (O added as a peroxide) on each face", "2 × (O added as a peroxide) on each face"], "about": "Single points, in VASP unless another code is named, on r²SCAN+rVV10 structures that the learned potential PET-MAD searched, at 0 K with static nuclei. One-shot HSE06 is HSE06's energy and levels on r²SCAN+rVV10's orbitals, without self-consistency. It hasn't been checked against measurements. A search with twice the effort, from another seed, found a lower form, by over 0.02 J/m², in 3 of 34 films with an ending or moved ions that keep their phase. The largest gain was 0.09 J/m², or 8% of their mean surface energy. The records give the forms so found, but a film with no such start may have missed as much."}], "members": [{"member": "bare", "note": "It has left its phase, as it was cut, and its middle fits the monoclinic (P2₁/c) crystal.", "r²SCAN+rVV10": 0.0, "r²SCAN": 0.0, "PBEsol": 0.0, "LDA": 0.0}, {"member": "1 × (H2O taken up) on each face", "note": "It has left its phase, as it was cut.", "r²SCAN+rVV10": 0.41, "r²SCAN": 0.41, "PBEsol": 0.4, "LDA": 0.41}, {"member": "2 × (H2O taken up) on each face", "note": "It has left its phase, as it was cut, and its middle fits the monoclinic (P2₁/c) crystal.", "r²SCAN+rVV10": 0.44, "r²SCAN": 0.44, "PBEsol": 0.43, "LDA": 0.44}, {"member": "1 × (HF taken up) on each face", "note": "It has left its phase, as it was cut, and its middle fits the monoclinic (P2₁/c) crystal.", "r²SCAN+rVV10": 0.36, "r²SCAN": 0.36, "PBEsol": 0.34, "LDA": 0.33}, {"member": "2 × (HF taken up) on each face", "note": "It has left its phase, as it was cut, and its middle fits the monoclinic (P2₁/c) crystal.", "r²SCAN+rVV10": 0.0, "r²SCAN": 0.0, "PBEsol": 0.0, "LDA": 0.0}, {"member": "1 × (HCl taken up) on each face", "note": "It has left its phase, as it was cut, and its middle fits the monoclinic (P2₁/c) crystal.", "r²SCAN+rVV10": -0.41, "r²SCAN": -0.41, "PBEsol": -0.4, "LDA": -0.42}, {"member": "2 × (HCl taken up) on each face", "note": "It has left its phase, as it was cut, and its middle fits the polar orthorhombic (Pca2₁) crystal.", "r²SCAN+rVV10": 0.0, "r²SCAN": 0.0, "PBEsol": 0.0, "LDA": 0.0}, {"member": "1 × (NH3 taken up) on each face", "note": "It has left its phase, as it was cut, and its middle fits the monoclinic (P2₁/c) crystal.", "r²SCAN+rVV10": 1.04, "r²SCAN": 1.04, "PBEsol": 1.0, "LDA": 0.98}, {"member": "2 × (NH3 taken up) on each face", "note": "It has left its phase, as it was cut, and its middle fits the monoclinic (P2₁/c) crystal. The first empty level of the film lies so near the vacuum's that it may be a state of the vacuum.", "r²SCAN+rVV10": 0.01, "r²SCAN": 0.01, "PBEsol": 0.01, "LDA": 0.01}, {"member": "1 × (O replaced by 2 F) on each face", "note": "It has left its phase, as it was cut, and its middle fits the monoclinic (P2₁/c) crystal.", "r²SCAN+rVV10": 0.44, "r²SCAN": 0.44, "PBEsol": 0.41, "LDA": 0.4}, {"member": "2 × (O replaced by 2 F) on each face", "note": "It has left its phase, as it was cut, and its middle fits the monoclinic (P2₁/c) crystal.", "r²SCAN+rVV10": 0.0, "r²SCAN": 0.0, "PBEsol": 0.0, "LDA": 0.0}, {"member": "1 × (O replaced by 2 Cl) on each face", "note": "It has left its phase, as it was cut, and its middle fits the monoclinic (P2₁/c) crystal.", "r²SCAN+rVV10": 0.19, "r²SCAN": 0.19, "PBEsol": 0.16, "LDA": 0.16}, {"member": "1 × (O replaced by NH) on each face", "note": "It has left its phase, as it was cut, and its middle fits the monoclinic (P2₁/c) crystal.", "r²SCAN+rVV10": -0.32, "r²SCAN": -0.32, "PBEsol": -0.3, "LDA": -0.31}, {"member": "2 × (O replaced by NH) on each face", "note": "It has left its phase, as it was cut, and its middle fits the monoclinic (P2₁/c) crystal.", "r²SCAN+rVV10": -0.01, "r²SCAN": -0.01, "PBEsol": -0.01, "LDA": -0.01}, {"member": "1 × (3 O replaced by 2 N) on each face", "note": "It has left its phase, as it was cut.", "r²SCAN+rVV10": -1.45, "r²SCAN": -1.46, "PBEsol": -1.38, "LDA": -1.36}, {"member": "1 × (O added as a peroxide) on each face", "note": "It has left its phase, as it was cut, and its middle fits the monoclinic (P2₁/c) crystal.", "r²SCAN+rVV10": 0.0, "r²SCAN": 0.0, "PBEsol": 0.0, "LDA": 0.0}, {"member": "2 × (O added as a peroxide) on each face", "note": "It has left its phase, as it was cut.", "r²SCAN+rVV10": -0.02, "r²SCAN": -0.02, "PBEsol": -0.02, "LDA": -0.02}], "agreement": {"margin": 0.05, "all methods": {"on_each_member's_sign": {"agree": 9, "disagree": 0, "too_close_to_tell": 8}, "on_each_pair's_order": {"agree": 104, "disagree": 0, "too_close_to_tell": 32}}, "r²SCAN against r²SCAN+rVV10": {"on_each_member's_sign": {"agree": 9, "disagree": 0, "too_close_to_tell": 8}, "on_each_pair's_order": {"agree": 104, "disagree": 0, "too_close_to_tell": 32}, "mean_difference": -0.000588, "mean_absolute_difference_as_percent_of_the_mean_size": 0.2, "mean_absolute_difference_in_changes_between_members_as_percent_of_their_mean_size": 0.2}, "PBEsol against r²SCAN+rVV10": {"on_each_member's_sign": {"agree": 9, "disagree": 0, "too_close_to_tell": 8}, "on_each_pair's_order": {"agree": 104, "disagree": 0, "too_close_to_tell": 32}, "mean_difference": -0.00235, "mean_absolute_difference_as_percent_of_the_mean_size": 4.7, "mean_absolute_difference_in_changes_between_members_as_percent_of_their_mean_size": 4.7}, "LDA against r²SCAN+rVV10": {"on_each_member's_sign": {"agree": 9, "disagree": 0, "too_close_to_tell": 8}, "on_each_pair's_order": {"agree": 104, "disagree": 0, "too_close_to_tell": 32}, "mean_difference": -0.00412, "mean_absolute_difference_as_percent_of_the_mean_size": 5.3, "mean_absolute_difference_in_changes_between_members_as_percent_of_their_mean_size": 5.5}}}, {"quantity": "the film's energy over the compound's usual crystal, against free H2O at 0 K, in meV per cation", "methods_and_checks": ["Single points, in VASP unless another code is named, on r²SCAN+rVV10 structures that the learned potential PET-MAD searched, at 0 K with static nuclei. One-shot HSE06 is HSE06's energy and levels on r²SCAN+rVV10's orbitals, without self-consistency. r²SCAN+rVV10's adsorption energies of water, with no vibrations, against 10 heats measured on oxides' powders: 39% off on average (our mark is 25%), and 10 are too large in size; the changes between them are 59% off (mark 50%), and 26 of 33 go the right way. This missed our marks. r²SCAN+rVV10's adsorption energies of water and ammonia, with no vibrations, against 6 from thermal desorption off single faces of TiO2 and MgO: 24% off on average (our mark is 25%), and 5 are too large in size; the changes between them are 40% off (mark 50%), and 6 of 6 go the right way. This met our marks. r²SCAN+rVV10's surface energies with water, against 7 measured on powders: 62% off on average (our mark is 25%), and 0 are too large in size; the changes between them are 92% off (mark 50%), and 13 of 17 go the right way. This missed our marks. A search with twice the effort, from another seed, found a lower form, by over 0.02 J/m², in 3 of 34 films with an ending or moved ions that keep their phase. The largest gain was 0.09 J/m², or 8% of their mean surface energy. The records give the forms so found, but a film with no such start may have missed as much."], "members": [{"member": "1 × (H2O taken up) on each face", "note": "It has left its phase, as it was cut.", "r²SCAN+rVV10": 217.9, "r²SCAN": 178.4, "PBEsol": 163.1, "LDA": 152.6, "one-shot HSE06": 174.2, "HSE06": 172.8}, {"member": "2 × (H2O taken up) on each face", "note": "It has left its phase, as it was cut, and its middle fits the monoclinic (P2₁/c) crystal.", "r²SCAN+rVV10": 5.1, "r²SCAN": 0.1, "PBEsol": -11.9, "LDA": -120.7, "one-shot HSE06": 24.8, "HSE06": 23.2}, {"member": "3 × (H2O taken up) on each face", "note": "It has left its phase, as it was cut, and its middle fits the monoclinic (P2₁/c) crystal. Some of its molecules are on no cation, and its levels depend on how those are turned, so they aren't compared.", "r²SCAN+rVV10": -102.9, "r²SCAN": -91.0, "PBEsol": -112.9, "LDA": -265.3, "one-shot HSE06": -48.8, "HSE06": -51.3}, {"member": "4 × (H2O taken up) on each face", "note": "It has left its phase, as it was cut, and its middle fits the monoclinic (P2₁/c) crystal. Some of its molecules are on no cation, and its levels depend on how those are turned, so they aren't compared.", "r²SCAN+rVV10": -249.7, "r²SCAN": -217.7, "PBEsol": -252.4, "LDA": -461.0, "one-shot HSE06": -153.4, "HSE06": -157.4}], "agreement": {"margin": 3.0, "all methods": {"on_each_member's_sign": {"agree": 3, "disagree": 1}, "on_each_pair's_order": {"agree": 6, "disagree": 0}}, "r²SCAN against r²SCAN+rVV10": {"on_each_member's_sign": {"agree": 3, "disagree": 0, "too_close_to_tell": 1}, "on_each_pair's_order": {"agree": 6, "disagree": 0}, "mean_difference": -0.15, "mean_absolute_difference_as_percent_of_the_mean_size": 15.4, "mean_absolute_difference_in_changes_between_members_as_percent_of_their_mean_size": 15.3}, "PBEsol against r²SCAN+rVV10": {"on_each_member's_sign": {"agree": 3, "disagree": 1}, "on_each_pair's_order": {"agree": 6, "disagree": 0}, "mean_difference": -21.1, "mean_absolute_difference_as_percent_of_the_mean_size": 14.7, "mean_absolute_difference_in_changes_between_members_as_percent_of_their_mean_size": 10.8}, "LDA against r²SCAN+rVV10": {"on_each_member's_sign": {"agree": 3, "disagree": 1}, "on_each_pair's_order": {"agree": 6, "disagree": 0}, "mean_difference": -141.0, "mean_absolute_difference_as_percent_of_the_mean_size": 98.1, "mean_absolute_difference_in_changes_between_members_as_percent_of_their_mean_size": 31.4}, "one-shot HSE06 against r²SCAN+rVV10": {"on_each_member's_sign": {"agree": 4, "disagree": 0}, "on_each_pair's_order": {"agree": 6, "disagree": 0}, "mean_difference": 31.6, "mean_absolute_difference_as_percent_of_the_mean_size": 37.1, "mean_absolute_difference_in_changes_between_members_as_percent_of_their_mean_size": 30.1}, "HSE06 against r²SCAN+rVV10": {"on_each_member's_sign": {"agree": 4, "disagree": 0}, "on_each_pair's_order": {"agree": 6, "disagree": 0}, "mean_difference": 29.2, "mean_absolute_difference_as_percent_of_the_mean_size": 36.0, "mean_absolute_difference_in_changes_between_members_as_percent_of_their_mean_size": 29.5}}}, {"quantity": "the film's energy over the compound's usual crystal, against free HF at 0 K, in meV per cation", "methods_and_checks": ["Single points, in VASP unless another code is named, on r²SCAN+rVV10 structures that the learned potential PET-MAD searched, at 0 K with static nuclei. One-shot HSE06 is HSE06's energy and levels on r²SCAN+rVV10's orbitals, without self-consistency. It hasn't been checked against measurements. A search with twice the effort, from another seed, found a lower form, by over 0.02 J/m², in 3 of 34 films with an ending or moved ions that keep their phase. The largest gain was 0.09 J/m², or 8% of their mean surface energy. The records give the forms so found, but a film with no such start may have missed as much."], "members": [{"member": "1 × (HF taken up) on each face", "note": "It has left its phase, as it was cut, and its middle fits the monoclinic (P2₁/c) crystal.", "r²SCAN+rVV10": 112.1, "r²SCAN": 65.3, "PBEsol": 70.5, "LDA": 71.0, "one-shot HSE06": 64.3, "HSE06": 63.3}, {"member": "2 × (HF taken up) on each face", "note": "It has left its phase, as it was cut, and its middle fits the monoclinic (P2₁/c) crystal.", "r²SCAN+rVV10": -239.2, "r²SCAN": -259.1, "PBEsol": -224.3, "LDA": -311.7, "one-shot HSE06": -231.9, "HSE06": -233.1}], "agreement": {"margin": 3.0, "all methods": {"on_each_member's_sign": {"agree": 2, "disagree": 0}, "on_each_pair's_order": {"agree": 1, "disagree": 0}}, "r²SCAN against r²SCAN+rVV10": {"on_each_member's_sign": {"agree": 2, "disagree": 0}, "on_each_pair's_order": {"agree": 1, "disagree": 0}, "mean_difference": -33.4, "mean_absolute_difference_as_percent_of_the_mean_size": 19.0, "mean_absolute_difference_in_changes_between_members_as_percent_of_their_mean_size": 7.7}, "PBEsol against r²SCAN+rVV10": {"on_each_member's_sign": {"agree": 2, "disagree": 0}, "on_each_pair's_order": {"agree": 1, "disagree": 0}, "mean_difference": -13.4, "mean_absolute_difference_as_percent_of_the_mean_size": 16.1, "mean_absolute_difference_in_changes_between_members_as_percent_of_their_mean_size": 16.1}, "LDA against r²SCAN+rVV10": {"on_each_member's_sign": {"agree": 2, "disagree": 0}, "on_each_pair's_order": {"agree": 1, "disagree": 0}, "mean_difference": -56.8, "mean_absolute_difference_as_percent_of_the_mean_size": 32.3, "mean_absolute_difference_in_changes_between_members_as_percent_of_their_mean_size": 8.9}, "one-shot HSE06 against r²SCAN+rVV10": {"on_each_member's_sign": {"agree": 2, "disagree": 0}, "on_each_pair's_order": {"agree": 1, "disagree": 0}, "mean_difference": -20.3, "mean_absolute_difference_as_percent_of_the_mean_size": 15.7, "mean_absolute_difference_in_changes_between_members_as_percent_of_their_mean_size": 15.7}, "HSE06 against r²SCAN+rVV10": {"on_each_member's_sign": {"agree": 2, "disagree": 0}, "on_each_pair's_order": {"agree": 1, "disagree": 0}, "mean_difference": -21.4, "mean_absolute_difference_as_percent_of_the_mean_size": 15.6, "mean_absolute_difference_in_changes_between_members_as_percent_of_their_mean_size": 15.6}}}, {"quantity": "the film's energy over the compound's usual crystal, against free HCl at 0 K, in meV per cation", "methods_and_checks": ["Single points, in VASP unless another code is named, on r²SCAN+rVV10 structures that the learned potential PET-MAD searched, at 0 K with static nuclei. One-shot HSE06 is HSE06's energy and levels on r²SCAN+rVV10's orbitals, without self-consistency. It hasn't been checked against measurements. A search with twice the effort, from another seed, found a lower form, by over 0.02 J/m², in 3 of 34 films with an ending or moved ions that keep their phase. The largest gain was 0.09 J/m², or 8% of their mean surface energy. The records give the forms so found, but a film with no such start may have missed as much."], "members": [{"member": "1 × (HCl taken up) on each face", "note": "It has left its phase, as it was cut, and its middle fits the monoclinic (P2₁/c) crystal.", "r²SCAN+rVV10": 171.9, "r²SCAN": 142.4, "PBEsol": 128.9, "LDA": 128.0, "one-shot HSE06": 132.2, "HSE06": 131.9}, {"member": "2 × (HCl taken up) on each face", "note": "It has left its phase, as it was cut, and its middle fits the polar orthorhombic (Pca2₁) crystal.", "r²SCAN+rVV10": -12.0, "r²SCAN": 12.5, "PBEsol": 1.2, "LDA": -85.7, "one-shot HSE06": 48.6, "HSE06": 47.6}], "agreement": {"margin": 3.0, "all methods": {"on_each_member's_sign": {"agree": 1, "disagree": 1}, "on_each_pair's_order": {"agree": 1, "disagree": 0}}, "r²SCAN against r²SCAN+rVV10": {"on_each_member's_sign": {"agree": 1, "disagree": 1}, "on_each_pair's_order": {"agree": 1, "disagree": 0}, "mean_difference": -2.5, "mean_absolute_difference_as_percent_of_the_mean_size": 29.4, "mean_absolute_difference_in_changes_between_members_as_percent_of_their_mean_size": 29.4}, "PBEsol against r²SCAN+rVV10": {"on_each_member's_sign": {"agree": 1, "disagree": 0, "too_close_to_tell": 1}, "on_each_pair's_order": {"agree": 1, "disagree": 0}, "mean_difference": -14.9, "mean_absolute_difference_as_percent_of_the_mean_size": 30.6, "mean_absolute_difference_in_changes_between_members_as_percent_of_their_mean_size": 30.6}, "LDA against r²SCAN+rVV10": {"on_each_member's_sign": {"agree": 2, "disagree": 0}, "on_each_pair's_order": {"agree": 1, "disagree": 0}, "mean_difference": -58.8, "mean_absolute_difference_as_percent_of_the_mean_size": 63.9, "mean_absolute_difference_in_changes_between_members_as_percent_of_their_mean_size": 16.2}, "one-shot HSE06 against r²SCAN+rVV10": {"on_each_member's_sign": {"agree": 1, "disagree": 1}, "on_each_pair's_order": {"agree": 1, "disagree": 0}, "mean_difference": 10.4, "mean_absolute_difference_as_percent_of_the_mean_size": 54.5, "mean_absolute_difference_in_changes_between_members_as_percent_of_their_mean_size": 54.5}, "HSE06 against r²SCAN+rVV10": {"on_each_member's_sign": {"agree": 1, "disagree": 1}, "on_each_pair's_order": {"agree": 1, "disagree": 0}, "mean_difference": 9.8, "mean_absolute_difference_as_percent_of_the_mean_size": 54.2, "mean_absolute_difference_in_changes_between_members_as_percent_of_their_mean_size": 54.2}}}, {"quantity": "the film's energy over the compound's usual crystal, against free NH3 at 0 K, in meV per cation", "methods_and_checks": ["Single points, in VASP unless another code is named, on r²SCAN+rVV10 structures that the learned potential PET-MAD searched, at 0 K with static nuclei. One-shot HSE06 is HSE06's energy and levels on r²SCAN+rVV10's orbitals, without self-consistency. r²SCAN+rVV10's adsorption energies of water, with no vibrations, against 10 heats measured on oxides' powders: 39% off on average (our mark is 25%), and 10 are too large in size; the changes between them are 59% off (mark 50%), and 26 of 33 go the right way. This missed our marks. r²SCAN+rVV10's adsorption energies of water and ammonia, with no vibrations, against 6 from thermal desorption off single faces of TiO2 and MgO: 24% off on average (our mark is 25%), and 5 are too large in size; the changes between them are 40% off (mark 50%), and 6 of 6 go the right way. This met our marks. r²SCAN+rVV10's surface energies with water, against 7 measured on powders: 62% off on average (our mark is 25%), and 0 are too large in size; the changes between them are 92% off (mark 50%), and 13 of 17 go the right way. This missed our marks. A search with twice the effort, from another seed, found a lower form, by over 0.02 J/m², in 3 of 34 films with an ending or moved ions that keep their phase. The largest gain was 0.09 J/m², or 8% of their mean surface energy. The records give the forms so found, but a film with no such start may have missed as much."], "members": [{"member": "1 × (NH3 taken up) on each face", "note": "It has left its phase, as it was cut, and its middle fits the monoclinic (P2₁/c) crystal.", "r²SCAN+rVV10": 300.1, "r²SCAN": 262.8, "PBEsol": 238.0, "LDA": 236.6, "one-shot HSE06": 251.4, "HSE06": 250.0}, {"member": "2 × (NH3 taken up) on each face", "note": "It has left its phase, as it was cut, and its middle fits the monoclinic (P2₁/c) crystal. The first empty level of the film lies so near the vacuum's that it may be a state of the vacuum.", "r²SCAN+rVV10": 187.8, "r²SCAN": 194.5, "PBEsol": 141.8, "LDA": 39.0, "one-shot HSE06": 217.9, "HSE06": 215.9}], "agreement": {"margin": 3.0, "all methods": {"on_each_member's_sign": {"agree": 2, "disagree": 0}, "on_each_pair's_order": {"agree": 1, "disagree": 0}}, "r²SCAN against r²SCAN+rVV10": {"on_each_member's_sign": {"agree": 2, "disagree": 0}, "on_each_pair's_order": {"agree": 1, "disagree": 0}, "mean_difference": -15.3, "mean_absolute_difference_as_percent_of_the_mean_size": 9.0, "mean_absolute_difference_in_changes_between_members_as_percent_of_their_mean_size": 39.2}, "PBEsol against r²SCAN+rVV10": {"on_each_member's_sign": {"agree": 2, "disagree": 0}, "on_each_pair's_order": {"agree": 1, "disagree": 0}, "mean_difference": -54.1, "mean_absolute_difference_as_percent_of_the_mean_size": 22.2, "mean_absolute_difference_in_changes_between_members_as_percent_of_their_mean_size": 14.3}, "LDA against r²SCAN+rVV10": {"on_each_member's_sign": {"agree": 2, "disagree": 0}, "on_each_pair's_order": {"agree": 1, "disagree": 0}, "mean_difference": -106.0, "mean_absolute_difference_as_percent_of_the_mean_size": 43.5, "mean_absolute_difference_in_changes_between_members_as_percent_of_their_mean_size": 76.0}, "one-shot HSE06 against r²SCAN+rVV10": {"on_each_member's_sign": {"agree": 2, "disagree": 0}, "on_each_pair's_order": {"agree": 1, "disagree": 0}, "mean_difference": -9.3, "mean_absolute_difference_as_percent_of_the_mean_size": 16.2, "mean_absolute_difference_in_changes_between_members_as_percent_of_their_mean_size": 70.2}, "HSE06 against r²SCAN+rVV10": {"on_each_member's_sign": {"agree": 2, "disagree": 0}, "on_each_pair's_order": {"agree": 1, "disagree": 0}, "mean_difference": -11.0, "mean_absolute_difference_as_percent_of_the_mean_size": 16.0, "mean_absolute_difference_in_changes_between_members_as_percent_of_their_mean_size": 69.6}}}, {"quantity": "the film's energy over the compound's usual crystal, against free HF and H2O at 0 K, in meV per cation", "methods_and_checks": ["Single points, in VASP unless another code is named, on r²SCAN+rVV10 structures that the learned potential PET-MAD searched, at 0 K with static nuclei. One-shot HSE06 is HSE06's energy and levels on r²SCAN+rVV10's orbitals, without self-consistency. It hasn't been checked against measurements. A search with twice the effort, from another seed, found a lower form, by over 0.02 J/m², in 3 of 34 films with an ending or moved ions that keep their phase. The largest gain was 0.09 J/m², or 8% of their mean surface energy. The records give the forms so found, but a film with no such start may have missed as much."], "members": [{"member": "1 × (O replaced by 2 F) on each face", "note": "It has left its phase, as it was cut, and its middle fits the monoclinic (P2₁/c) crystal.", "r²SCAN+rVV10": 42.4, "r²SCAN": -8.0, "PBEsol": 11.4, "LDA": 21.2, "one-shot HSE06": -6.3, "HSE06": -6.7}, {"member": "2 × (O replaced by 2 F) on each face", "note": "It has left its phase, as it was cut, and its middle fits the monoclinic (P2₁/c) crystal.", "r²SCAN+rVV10": -352.5, "r²SCAN": -386.3, "PBEsol": -326.4, "LDA": -392.4, "one-shot HSE06": -356.4, "HSE06": -357.8}], "agreement": {"margin": 3.0, "all methods": {"on_each_member's_sign": {"agree": 1, "disagree": 1}, "on_each_pair's_order": {"agree": 1, "disagree": 0}}, "r²SCAN against r²SCAN+rVV10": {"on_each_member's_sign": {"agree": 1, "disagree": 1}, "on_each_pair's_order": {"agree": 1, "disagree": 0}, "mean_difference": -42.1, "mean_absolute_difference_as_percent_of_the_mean_size": 21.3, "mean_absolute_difference_in_changes_between_members_as_percent_of_their_mean_size": 4.2}, "PBEsol against r²SCAN+rVV10": {"on_each_member's_sign": {"agree": 2, "disagree": 0}, "on_each_pair's_order": {"agree": 1, "disagree": 0}, "mean_difference": -2.45, "mean_absolute_difference_as_percent_of_the_mean_size": 14.5, "mean_absolute_difference_in_changes_between_members_as_percent_of_their_mean_size": 14.5}, "LDA against r²SCAN+rVV10": {"on_each_member's_sign": {"agree": 2, "disagree": 0}, "on_each_pair's_order": {"agree": 1, "disagree": 0}, "mean_difference": -30.5, "mean_absolute_difference_as_percent_of_the_mean_size": 15.5, "mean_absolute_difference_in_changes_between_members_as_percent_of_their_mean_size": 4.7}, "one-shot HSE06 against r²SCAN+rVV10": {"on_each_member's_sign": {"agree": 1, "disagree": 1}, "on_each_pair's_order": {"agree": 1, "disagree": 0}, "mean_difference": -26.3, "mean_absolute_difference_as_percent_of_the_mean_size": 13.3, "mean_absolute_difference_in_changes_between_members_as_percent_of_their_mean_size": 11.3}, "HSE06 against r²SCAN+rVV10": {"on_each_member's_sign": {"agree": 1, "disagree": 1}, "on_each_pair's_order": {"agree": 1, "disagree": 0}, "mean_difference": -27.2, "mean_absolute_difference_as_percent_of_the_mean_size": 13.8, "mean_absolute_difference_in_changes_between_members_as_percent_of_their_mean_size": 11.1}}}, {"quantity": "the film's energy over the compound's usual crystal, against free NH3 and H2O at 0 K, in meV per cation", "methods_and_checks": ["Single points, in VASP unless another code is named, on r²SCAN+rVV10 structures that the learned potential PET-MAD searched, at 0 K with static nuclei. One-shot HSE06 is HSE06's energy and levels on r²SCAN+rVV10's orbitals, without self-consistency. It hasn't been checked against measurements. A search with twice the effort, from another seed, found a lower form, by over 0.02 J/m², in 3 of 34 films with an ending or moved ions that keep their phase. The largest gain was 0.09 J/m², or 8% of their mean surface energy. The records give the forms so found, but a film with no such start may have missed as much."], "members": [{"member": "1 × (O replaced by NH) on each face", "note": "It has left its phase, as it was cut, and its middle fits the monoclinic (P2₁/c) crystal.", "r²SCAN+rVV10": 717.6, "r²SCAN": 654.8, "PBEsol": 625.6, "LDA": 699.2, "one-shot HSE06": 610.4, "HSE06": 610.1}, {"member": "2 × (O replaced by NH) on each face", "note": "It has left its phase, as it was cut, and its middle fits the monoclinic (P2₁/c) crystal.", "r²SCAN+rVV10": 878.3, "r²SCAN": 823.9, "PBEsol": 759.8, "LDA": 827.8, "one-shot HSE06": 758.5, "HSE06": 758.2}, {"member": "1 × (3 O replaced by 2 N) on each face", "note": "It has left its phase, as it was cut.", "r²SCAN+rVV10": 1493.0, "r²SCAN": 1415.6, "PBEsol": 1296.1, "LDA": 1426.1, "one-shot HSE06": 1301.2, "HSE06": 1300.4}], "agreement": {"margin": 3.0, "all methods": {"on_each_member's_sign": {"agree": 3, "disagree": 0}, "on_each_pair's_order": {"agree": 3, "disagree": 0}}, "r²SCAN against r²SCAN+rVV10": {"on_each_member's_sign": {"agree": 3, "disagree": 0}, "on_each_pair's_order": {"agree": 3, "disagree": 0}, "mean_difference": -64.9, "mean_absolute_difference_as_percent_of_the_mean_size": 6.3, "mean_absolute_difference_in_changes_between_members_as_percent_of_their_mean_size": 3.0}, "PBEsol against r²SCAN+rVV10": {"on_each_member's_sign": {"agree": 3, "disagree": 0}, "on_each_pair's_order": {"agree": 3, "disagree": 0}, "mean_difference": -136.0, "mean_absolute_difference_as_percent_of_the_mean_size": 13.2, "mean_absolute_difference_in_changes_between_members_as_percent_of_their_mean_size": 13.5}, "LDA against r²SCAN+rVV10": {"on_each_member's_sign": {"agree": 3, "disagree": 0}, "on_each_pair's_order": {"agree": 3, "disagree": 0}, "mean_difference": -45.3, "mean_absolute_difference_as_percent_of_the_mean_size": 4.4, "mean_absolute_difference_in_changes_between_members_as_percent_of_their_mean_size": 6.3}, "one-shot HSE06 against r²SCAN+rVV10": {"on_each_member's_sign": {"agree": 3, "disagree": 0}, "on_each_pair's_order": {"agree": 3, "disagree": 0}, "mean_difference": -140.0, "mean_absolute_difference_as_percent_of_the_mean_size": 13.6, "mean_absolute_difference_in_changes_between_members_as_percent_of_their_mean_size": 10.9}, "HSE06 against r²SCAN+rVV10": {"on_each_member's_sign": {"agree": 3, "disagree": 0}, "on_each_pair's_order": {"agree": 3, "disagree": 0}, "mean_difference": -140.0, "mean_absolute_difference_as_percent_of_the_mean_size": 13.6, "mean_absolute_difference_in_changes_between_members_as_percent_of_their_mean_size": 11.0}}}, {"quantity": "the film's energy over the compound's usual crystal, against free O2 at 0 K, in meV per cation", "methods_and_checks": ["Single points, in VASP unless another code is named, on r²SCAN+rVV10 structures that the learned potential PET-MAD searched, at 0 K with static nuclei. One-shot HSE06 is HSE06's energy and levels on r²SCAN+rVV10's orbitals, without self-consistency. It hasn't been checked against measurements. A search with twice the effort, from another seed, found a lower form, by over 0.02 J/m², in 3 of 34 films with an ending or moved ions that keep their phase. The largest gain was 0.09 J/m², or 8% of their mean surface energy. The records give the forms so found, but a film with no such start may have missed as much."], "members": [{"member": "1 × (O added as a peroxide) on each face", "note": "It has left its phase, as it was cut, and its middle fits the monoclinic (P2₁/c) crystal.", "r²SCAN+rVV10": 533.0, "r²SCAN": 484.1, "PBEsol": 443.9, "LDA": 469.4, "one-shot HSE06": 479.4, "HSE06": 477.6}, {"member": "2 × (O added as a peroxide) on each face", "note": "It has left its phase, as it was cut.", "r²SCAN+rVV10": 610.7, "r²SCAN": 575.5, "PBEsol": 506.6, "LDA": 486.9, "one-shot HSE06": 580.4, "HSE06": 576.5}], "agreement": {"margin": 3.0, "all methods": {"on_each_member's_sign": {"agree": 2, "disagree": 0}, "on_each_pair's_order": {"agree": 1, "disagree": 0}}, "r²SCAN against r²SCAN+rVV10": {"on_each_member's_sign": {"agree": 2, "disagree": 0}, "on_each_pair's_order": {"agree": 1, "disagree": 0}, "mean_difference": -42.1, "mean_absolute_difference_as_percent_of_the_mean_size": 7.4, "mean_absolute_difference_in_changes_between_members_as_percent_of_their_mean_size": 17.6}, "PBEsol against r²SCAN+rVV10": {"on_each_member's_sign": {"agree": 2, "disagree": 0}, "on_each_pair's_order": {"agree": 1, "disagree": 0}, "mean_difference": -96.6, "mean_absolute_difference_as_percent_of_the_mean_size": 16.9, "mean_absolute_difference_in_changes_between_members_as_percent_of_their_mean_size": 19.3}, "LDA against r²SCAN+rVV10": {"on_each_member's_sign": {"agree": 2, "disagree": 0}, "on_each_pair's_order": {"agree": 1, "disagree": 0}, "mean_difference": -93.7, "mean_absolute_difference_as_percent_of_the_mean_size": 16.4, "mean_absolute_difference_in_changes_between_members_as_percent_of_their_mean_size": 77.5}, "one-shot HSE06 against r²SCAN+rVV10": {"on_each_member's_sign": {"agree": 2, "disagree": 0}, "on_each_pair's_order": {"agree": 1, "disagree": 0}, "mean_difference": -42.0, "mean_absolute_difference_as_percent_of_the_mean_size": 7.3, "mean_absolute_difference_in_changes_between_members_as_percent_of_their_mean_size": 30.0}, "HSE06 against r²SCAN+rVV10": {"on_each_member's_sign": {"agree": 2, "disagree": 0}, "on_each_pair's_order": {"agree": 1, "disagree": 0}, "mean_difference": -44.8, "mean_absolute_difference_as_percent_of_the_mean_size": 7.8, "mean_absolute_difference_in_changes_between_members_as_percent_of_their_mean_size": 27.3}}}]}